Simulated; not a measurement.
{"formula": "Hf6ZrTi", "space_group": "Amm2", "property": "optical response and colour of a metal", "method": {"name": "r²SCAN", "program": "dft", "known_error": "In our tests on 21 metals, its reflectance near 633 nm missed the measured one by 4 percentage points in the median, but by 19 to 28 in copper, TiN and AuAl₂, and in an earlier test by 38 in VN."}, "notes": ["The spectrum is that of independent particles, without local fields or spin–orbit coupling. The free electrons' damping isn't calculated, but taken as 0.1 eV. The transitions between bands are smeared by 0.1 eV, and their lifetimes, which would smooth peaks and dips, are left out.", "A reflectance is a flat surface's at normal incidence, and the colour is that of its mirror reflection in daylight. They and ε are means over polarisations. The film is free-standing and has that mean ε, and the sunlight is AM1.5G. The sphere is far smaller than the wavelength, and a value for a range is a mean over photon energy. The dip is the lowest clear local minimum from 390 to 750 nm, and its place is only rough.", "The lowest plasmon is taken as the first energy at which ε₁ rises through zero with an ε₂ under 2, or under 5 if that zero is sharp. The strongest peak of energy loss can lie far higher. Over 8 eV ε₁ often grazes zero, so the plasmon can be many eV wide, and another zero could have counted. Its energy hasn't been tested against measurement."], "values": {"unscreened_plasma_energy_of_free_electrons_eV": 3.86, "polarisation_of_plasmon_and_onset": "none, as they are those of the mean ε", "lowest_plasmon_eV": 17.09, "interband_onset_eV": null, "reflectance_percent": {"450 nm": 56, "550 nm": 60, "633 nm": 57, "650 nm": 56}, "permittivity_at_633_nm": {"ε1": 2.7, "ε2": 29}, "dip_in_reflectance": {"wavelength_nm": 690, "reflectance_percent": 55}, "interband_ε2": {"0.5 eV": 18, "0.75 eV": 37, "1 eV": 43, "1.25 eV": 32, "1.5 eV": 29, "2 eV": 28, "3 eV": 18, "5 eV": 7.3}, "colour_CIELAB": {"L*": 81, "a*": -3, "b*": 2, "C*": 4}, "sunlight_absorbed_by_an_opaque_piece_percent": 41, "daylight_through_a_10_nm_film_percent": 17, "width_of_hyperbolic_range_eV": 0.0, "absorption_of_a_small_sphere_in_water_um2_per_um3": {"400 to 700 nm": 12, "700 to 1350 nm": 4.2}, "mean_interband_ε2_from_800_to_2500_nm": 34}, "structure": {"cell": {"a": 5.013, "b": 6.347, "c": 11.012}, "sites": [["Hf", "2a", 0, 0, 0], ["Hf", "2b", 0.5, 0, 0.1654], ["Hf", "4d", 0, 0.2465, 0.7489], ["Hf", "4e", 0.5, 0.2481, 0.9164], ["Zr", "2a", 0, 0, 0.503], ["Ti", "2b", 0.5, 0, 0.6679]], "relaxed_in": "r²SCAN", "starting_structure": "a calculated one from the Alexandria database"}, "ground_state": {"method": "r²SCAN", "program": "dft", "energy_above_hull_meV_per_atom": 33, "magnetic_order": "none"}, "notes_on_the_results": {"notes": ["The free electrons' plasma energy is 3.86 eV (3.9 along a, 3.8 along b and 3.8 along c). The mean ε₁ first rises through zero at 0.56 eV, but with an ε₂ of 31 that is too damped to count as a plasmon. The lowest zero that is sharp, or has little loss, is the plasmon at 17.09 eV.", "Up to 8 eV, the mean ε₂ of the transitions between bands has a local peak of 48 at 0.9 eV. It is already over 1 at 0.3 eV, the lowest energy that is looked at, so no onset is given. A clear window, in which it stays under 1 just above the plasmon, is looked for only where the plasmon lies under 5 eV.", "At 633 nm, by axis, ε is −6.1 + 41i along a, 7.2 + 23i along b and 7.0 + 23i along c. Depending on the polarisation, it reflects 67% along a, 52% along b and 52% along c, a contrast of 15 points.", "The absorption of a small sphere of it in water has no strong, clear peak between 0.5 and 5 eV, but rises to 72 μm² per μm³ by 5 eV. The sphere's plasmon needs ε₁ near −3.5 and a small ε₂.", "From 1.89 eV to 2.43 eV, ε₁ is negative for one polarisation and positive for another, and that is the widest of several such stretches. But to count as hyperbolic it has to be larger in size than ε₂ in both, and no such range is 0.05 eV wide. Within that stretch it comes nearest at 2.12 eV, where ε is −15 + 32i along a, 7.4 + 24i along b and 7.7 + 23i along c."]}, "run_times": {"this_property": ["r²SCAN single point with independent-particle optics (8 atoms, 360 k-points, 180-point k-mesh for the optics, 183 bands, k·p interpolation between the k-points): 1.9 min on 4 vCPUs (Intel Xeon)."]}}